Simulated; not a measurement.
{"formula": "ScCo2", "space_group": "Fd-3m", "property": "relaxed structure and ground state", "method": {"name": "revPBE+D3", "program": "dft", "in_general": "The crystal is relaxed with density functional theory in a plane-wave PAW code, using revPBE+D3, with spin. That is revPBE, a GGA functional, with the D3(BJ) correction for dispersion forces. DFT starts from a learned potential's guess (PET-MAD or PET-OMat) where that lies near the starting structure, and from the starting structure too where the guess goes far. A few collinear magnetic orders are tried wherever a moment survives, and the relaxation keeps the starting symmetry unless such an order lowers it. All this is at 0 K, for perfectly ordered crystals, without zero-point energy, spin–orbit coupling or a Hubbard U."}, "values": {"volume_Å3_per_atom": 12.99, "density_g_per_cm3": 6.94, "formation_energy_eV_per_atom": -0.397, "band_gap_eV": 0.0, "magnetic_order": "ferromagnetic", "net_spin_moment_μB_per_formula_unit": 1.61, "largest_atomic_spin_moment_μB": 1.01}, "structure": {"origin_choice": 2, "cell": {"a": 6.781}, "sites": [["Sc", "8a", 0.125, 0.125, 0.125], ["Co", "16d", 0.5, 0.5, 0.5]], "relaxed_in": "revPBE+D3", "starting_structure": "a measured one from the Crystallography Open Database", "before_relaxation": {"space_group": "Fd-3m", "origin_choice": 2, "cell": {"a": 6.89}, "sites": [["Sc", "8a", 0.125, 0.125, 0.125], ["Co", "16d", 0.5, 0.5, 0.5]]}}, "measured": ["Measured at an unlisted temperature: a = 6.890 Å (Voprosy Teorii i Primeneniya Redkozem Metal., Akad. Nauk SSSR 1983, 153, 1964; COD 1524430). The relaxed volume is 4.7% smaller."], "notes_on_the_results": {"notes": ["Relaxed ScCo₂: space group Fd-3m, 6 atoms in the primitive cell, 12.99 Å³ per atom, 6.94 g/cm³", "Neighbours: Sc has 12 Co at 2.81 Å and 4 Sc at 2.94 Å. Co has 6 Co at 2.40 Å and 6 Sc at 2.81 Å [icosahedron].", "Formation energy: −0.397 eV per atom, from hcp Sc (space group P6_3/mmc) and ferromagnetic hcp Co (space group P6_3/mmc).", "Magnetism: ferromagnetic, with a net moment of 1.61 μB per formula unit (μ₀M = 0.481 T). The moments within atomic spheres, whose radii are about 0.4 of each atom's shortest bond and so grow with it, are Sc −0.21, Co 1.01 μB.", "This is the lowest state found from six collinear starts. On the structure relaxed from parallel spins, rougher runs with fewer k-points give the states these energies in meV per Co, by the share of Co–Co pairs that are opposed: parallel, 0; none at 2.40 Å and half at 4.15 Å (0.7 μB on only 3/4 of the Co), +11.4; parallel on Co with the smaller Co opposed (0.2 μB on only half of the Co), +16.5; no moments, +16.5. With each relaxed and with the full k-points, the best other state lies 8.0 meV per Co higher.", "Band gap (revPBE+D3): none, so it is a metal. The density of states at the Fermi level, averaged over about 0.1 eV, is 0.94 per eV per atom. Its spin polarisation is 27%, in favour of the minority spin."]}, "run_times": {"this_calculation": ["revPBE+D3 single point, 10 runs: from 4 s (6 atoms, 5×5×5 k-mesh, spin-polarised) to 28 s (12 atoms, 216 k-points, spin-polarised, light settings) on 4 vCPUs, summing to 2.1 min.", "revPBE+D3 single point (12 atoms, 864 k-points, spin-polarised): 28 s on 16 vCPUs (Intel Xeon).", "revPBE+D3 relaxation (6 atoms, 8×8×8 k-mesh, spin-polarised, 5 steps): 9 s on 4 vCPUs (AMD EPYC).", "revPBE+D3 relaxation (12 atoms, 256 k-points, spin-polarised, 6 steps): 11 s on 16 vCPUs (AMD EPYC).", "revPBE+D3 single point with band energies (6 atoms, 12×12×12 k-mesh, bands at 108 k-points, spin-polarised): 25 s on 4 vCPUs (AMD EPYC).", "s-dftd3, D3 dispersion energies at several volumes (6 atoms): 2 s on 4 vCPUs (AMD EPYC).", "Together these used 21 vCPU-minutes."]}}